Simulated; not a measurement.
{"formula": "Rb3AgI2", "space_group": "I4/mmm", "property": "relaxed structure and formation energy", "method": {"name": "r²SCAN+rVV10", "program": "our DFT code"}, "notes": ["A learned potential took the relaxation's first steps, and DFT finished it. No distortion of lower symmetry was looked for, except any that an order of spins or orbitals brings, so the crystal may be unstable against one.", "The values with spin–orbit coupling rest on a further run, with no atom moved. All the others leave it out. In our tests on six compounds, our DFT code and VASP differed by 0.01 eV per atom on average in the coupling's effect on the formation energy.", "The hull is built from a list of measured and predicted phases of these elements, in the same method. Most of those were relaxed by a learned potential and then loosely by DFT, which in a few left the potential's cell as it was.", "In our tests the cohesive energies of 22 transition metals missed by 0.4 eV per atom on average, and a compound carries its elements' errors in proportion.", "A label such as Rb1 counts that element's sites, in the structure's order.", "The formation energy is relative to bcc Rb, fcc Ag and solid I₂.", "Our list of phases has no other structure of this formula, so none was compared.", "r²SCAN+rVV10 puts Cu's and Ag's filled d levels too high, so such a compound's gap is typically 1 to 2 eV too narrow, and can close."], "structure": {"cell": {"a": 5.137, "c": 21.775}, "sites": [["Rb", "2a", 0, 0, 0], ["Rb", "4e", 0, 0, 0.3349], ["Ag", "2b", 0, 0, 0.5], ["I", "4e", 0, 0, 0.1671]], "relaxed_in": "r²SCAN+rVV10", "before_relaxation": {"source": "a calculated one from the Alexandria database", "space_group": "I4/mmm", "cell": {"a": 5.27, "c": 22.386}, "sites": [["Rb", "2a", 0, 0, 0], ["Rb", "4e", 0, 0, 0.3338], ["Ag", "2b", 0, 0, 0.5], ["I", "4e", 0, 0, 0.1665]]}}, "values": {"formation_energy_eV_per_atom": -1.038, "energy_above_hull_meV_per_atom": 102, "cohesive_energy_eV_per_atom": 2.47, "band_gap_eV": 2.02, "gap_is_direct": false, "least_direct_gap_eV": 2.05, "density_g_per_cm3": 3.57, "volume_Å3_per_atom": 47.88, "magnetic_order": "none", "formation_energy_with_spin_orbit_eV_per_atom": -1.027, "band_gap_with_spin_orbit_eV": 2.02, "least_direct_gap_with_spin_orbit_eV": 2.05, "dimensions_of_bonding": 3, "is_polar": false, "nearest_neighbours_Å": {"Rb–Ag": 3.59, "Rb–I": 3.63}, "neighbours": {"Rb1": "4 Ag at 3.63 Å and 2 I at 3.64 Å", "Rb2": "1 Ag at 3.59 Å and 5 I (4 at 3.63 and 1 at 3.65 Å)", "Ag": "6 Rb (2 at 3.59 and 4 at 3.63 Å) [octahedron]", "I": "6 Rb (4 at 3.63, 1 at 3.64 and 1 at 3.65 Å) [IRb₆ octahedron]"}, "lowest_mixture_of_other_formulas": [{"formula": "RbI", "space_group": "Fm-3m", "share_of_atoms": 0.667, "formation_energy_eV_per_atom": -1.71, "structure_is_from": "the Materials Project"}, {"formula": "Ag", "share_of_atoms": 0.167}, {"formula": "Rb", "share_of_atoms": 0.167}], "energy_above_that_mixture_meV_per_atom": 102}, "notes_on_the_results": {"notes": ["No moments survive from a start with parallel spins.", "The band gap is indirect, from the zone-boundary point k = (0.5, 0.5, 0.5) to the zone-boundary point k = (0.5, 0, 0.5). The least direct gap lies at the zone-boundary point k = (0.5, 0, 0.5). Here k is in the reciprocal axes of the conventional cell."], "on_the_method": {"known_error": "On compounds with a large volume per atom in our tests, it missed measured formation enthalpies by 0.06 eV per atom and volumes by 1.7% on average. Its competing phases and elements may have used any of our builds. Put on one zero, their energies agreed within 0.13 meV per atom in nine of ten, but about one magnetic run in fifty ended in another state."}}, "run_times": {"relaxation_and_ground_state": ["The learned potential PET-MAD, first guess at the structure, which DFT may not use (6 atoms): 9 s on 4 vCPUs (AMD EPYC).", "Our DFT code, r²SCAN+rVV10 single point, 2 runs (6 atoms): 10 s (36 k-points, spin-polarised) and 10 s (25 k-points) on 4 vCPUs (Intel Xeon).", "Our DFT code, r²SCAN+rVV10 relaxation, 2 runs (6 atoms): 12 s (36 k-points, 5 steps) and 17 s (128 k-points, 2 steps) on 4 vCPUs (Intel Xeon).", "Our DFT code, r²SCAN+rVV10 single point with band energies, 3 runs (6 atoms, 75 k-points): from 9 s (bands at 11 k-points) to 16 s (bands at 50 k-points) on 4 vCPUs (Intel Xeon), summing to 39 s.", "Our DFT code, r²SCAN+rVV10+SOC single point with band energies (6 atoms, 25 k-points, bands at 10 k-points): 18 s on 4 vCPUs (Intel Xeon).", "Together these used 7.7 vCPU-minutes."]}}